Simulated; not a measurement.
{"what": "The passage of one Ga atom through monolayer 1H-WSe₂ with no defect.", "series": ["Metals through monolayer 1H-WSe₂ with no defect (the metal changes)", "Ga through openings in monolayer 1H-WSe₂ (the opening changes)", "Ga through sheets with no defect (the sheet changes)"], "method": "Plane-wave PAW DFT in our DFT code, with a smooth cutoff about 450 eV, Gaussian smearing of 0.01 eV, a dipole correction and a search for lower electronic states at each minimum and top. Structures, and every value that names no other method, are from r²SCAN+rVV10 on Γ alone, at its own lattice constant. The values of HSE06+rVV10, rev-vdW-DF2, RPBE are single points at those structures, and not their own minima or saddles. HSE06's rVV10 has our DFT code's own fitted damping. RPBE has no dispersion. Each value under energies includes the change that r²SCAN+rVV10 gave on a Γ-centred 3×3 k-mesh. The periodic cell is neutral, with one guest, and the sheet free-standing, with no substrate, metal film or field. Energies are static, with no zero-point or thermal terms, and with collinear spin and no spin–orbit coupling.", "search": "The learned potential PET-MAD-S 1.6 proposed the structures: it dropped the atom on up to ten spots of each face (or of one, where they're alike) and put it at 16 random places in the sheet, all within 2.5 Å of the cell's middle, and relaxed 6 ways through, of which 3 had their minima relaxed in DFT. The minima and tops given here were then relaxed in r²SCAN+rVV10, with every atom free and the cell fixed, the tops by a climbing elastic band. The atom was also dropped on any of the usual sites that those lacked in r²SCAN+rVV10 itself. The path is the lowest over all those hops, which may be joined through copies by symmetry. Hops that looked far lower than the highest weren't climbed. No path was tried on which the atom stays behind in place of one of the sheet's, so a lower route may exist. The landings and the path were chosen on the coarser k-mesh. In choosing the deepest minimum, one more within 0.15 eV of the lowest was also compared on the finer one.", "lab_check": "The barriers are unchecked, as we found no measured one for a metal's passage through a known opening. Against related measurements, mostly on supported sheets or bulk crystals, r²SCAN+rVV10 missed two of our marks. Taking a top under the free atom's energy plus 0.3 eV as passable, it gave 4 of 5 reported outcomes (3 of them inferred with DFT's help), but not the only one that was blocked, Au at bilayer silica. For K on graphene it gave a binding 46% (0.46 eV) stronger, and a height just over 7% lower, than those on graphite, against marks of 25% and 7%. It met our marks on 6 bond lengths in graphene's holes (1.2% off on average; 4 are EXAFS fits of N-doped carbon powders) and on adatoms' sites and magnetism (5 of 6 right, but not Co's site).", "known_errors": "The search can miss a lower path or minimum. A second one, with other random starts and twice the effort, moved 5 of 58 random cases' barriers by over 0.1 eV: one down by 0.4 eV (53%), and four up by 8 to 14%. Another learned potential led DFT to a barrier over 0.1 eV lower in 2 of 27 (by 4 to 5%), and to such a deeper minimum in 1 of 28 (by 7% of its binding). Cells about twice as large moved 10 barriers by 0.05 eV on average (1.5% of their mean, but 45% of the smallest), and their binding energies by up to 7%, though the cases that depend most on the k-mesh weren't among them. In 4 cases VASP, on the same structures, differed by up to 0.02 eV in the barrier (at most 8%) and up to 0.13 eV in the binding energy (29% of that one).", "definitions": "A minimum counts if the guest has pulled none of the sheet's atoms from its place, or else only where no other was found. A landing is the lowest such one that an atom dropped from that side relaxed into, which can lie within the sheet, or at which the proposed paths stopped at over 2.2 Å from the middle on that side, if the way from there has the same top. A barrier is the path's top over that landing, so it leaves out the energy to get away again afterwards. The binding energy is the free atom's and the empty sheet's, less that of the deepest minimum that counts, which needn't lie on the path. A height is over the sheet's middle plane, as that lies about the atom. The solid metal is α-Ga.", "empty_sheet": {"cell": "W27Se54", "unstrained_lattice_constant_A": 3.299, "faces_are_alike": true, "widest_straight_channel_radius_to_the_nuclei_A": 1.9, "cell_moment_muB": {"r²SCAN+rVV10": 0.0, "HSE06+rVV10": 0.0, "rev-vdW-DF2": 0.0, "RPBE": 0.0}, "highest_filled_and_lowest_empty_level_from_the_upper_vacuum_eV": {"r²SCAN+rVV10": [-5.34, -3.64], "HSE06+rVV10": [-5.56, -3.5]}}, "free_atom_moment_muB": {"r²SCAN+rVV10": 1.0, "HSE06+rVV10": 1.0, "rev-vdW-DF2": 1.0, "RPBE": 1.0}, "energies": {"barrier_from_above_eV": {"r²SCAN+rVV10": 3.45, "HSE06+rVV10": 3.42, "rev-vdW-DF2": 3.72, "RPBE": 3.87}, "binding_energy_eV": {"r²SCAN+rVV10": 0.93, "HSE06+rVV10": 0.93, "rev-vdW-DF2": 0.96, "RPBE": 0.47}, "top_over_the_free_atom_eV": {"r²SCAN+rVV10": 2.6, "HSE06+rVV10": 2.52, "rev-vdW-DF2": 2.96, "RPBE": 3.68}, "top_over_the_deepest_minimum_eV": {"r²SCAN+rVV10": 3.52, "HSE06+rVV10": 3.45, "rev-vdW-DF2": 3.92, "RPBE": 4.15}, "deepest_minimum_over_the_solid_metal_eV": {"r²SCAN+rVV10": 2.11}, "top_over_the_solid_metal_eV": {"r²SCAN+rVV10": 5.63}}, "agreement": {"barrier_from_above": "The 4 functionals span 0.45 eV (13% of r²SCAN+rVV10's value), and agree on the sign.", "binding_energy": "The 4 functionals span 0.49 eV (53% of r²SCAN+rVV10's value), and agree on the sign.", "top_over_the_free_atom": "The 4 functionals span 1.16 eV (45% of r²SCAN+rVV10's value), and agree on the sign."}, "rates": {"about": "log₁₀ of the passages a second of an atom at the upper landing, by Arrhenius's law with an assumed, and not calculated, attempt frequency of 10¹³ per second. It leaves out getting away on the far side, and the atom's leaving by easier ways.", "at_100_C": {"r²SCAN+rVV10": -33.6, "HSE06+rVV10": -33.2, "rev-vdW-DF2": -37.2, "RPBE": -39.3, "spread_in_decades": 6.1}, "at_400_C": {"r²SCAN+rVV10": -12.8, "HSE06+rVV10": -12.6, "rev-vdW-DF2": -14.9, "RPBE": -16.0, "spread_in_decades": 3.4}}, "landing_from_above": {"height_A": 3.56, "nearest_neighbours_A": {"Se": [2.74, 2.74, 2.74]}, "guest_hirshfeld_moment_muB": 0.0, "guest_bader_charge_e": 0.59, "largest_move_of_a_sheet_atom_A": 0.06, "cell_moment_muB": {"r²SCAN+rVV10": 1.0, "HSE06+rVV10": 1.0, "rev-vdW-DF2": 1.0, "RPBE": 1.0}, "about_the_moments": "On the finer k-mesh r²SCAN+rVV10 gives the cell 0.56 μB, so these moments, and the splitting of any levels, come partly from the coarser one.", "highest_filled_and_lowest_empty_level_from_the_upper_vacuum_eV": {"r²SCAN+rVV10": [-3.5, -3.41], "HSE06+rVV10": [-3.54, -3.26]}}, "deepest_minimum": {"height_A": 3.84, "nearest_neighbours_A": {"Se": [2.76, 2.76]}, "guest_hirshfeld_moment_muB": 0.33, "guest_bader_charge_e": 0.4, "largest_move_of_a_sheet_atom_A": 0.04, "cell_moment_muB": {"r²SCAN+rVV10": 1.0, "HSE06+rVV10": 1.0, "rev-vdW-DF2": 1.0, "RPBE": 1.0}, "highest_filled_and_lowest_empty_level_from_the_upper_vacuum_eV": {"r²SCAN+rVV10": [-3.7, -3.53], "HSE06+rVV10": [-3.74, -3.36]}}, "top_of_the_path": {"height_A": 0.81, "nearest_neighbours_A": {"Se": [2.27, 2.38, 2.56], "W": [2.45, 2.56, 2.81]}, "guest_hirshfeld_moment_muB": 0.07, "guest_bader_charge_e": 0.57, "sheet_bonds_opened": ["Se–W from 2.53 to 4.31 Å", "Se–W from 2.53 to 3.12 Å"], "sheet_bonds_made": ["Se–W from 4.16 to 2.94 Å", "Se–W from 4.16 to 2.85 Å"], "largest_move_of_a_sheet_atom_A": 1.28, "cell_moment_muB": {"r²SCAN+rVV10": 1.0, "HSE06+rVV10": 1.0, "rev-vdW-DF2": 1.0, "RPBE": 1.0}, "highest_filled_and_lowest_empty_level_from_the_upper_vacuum_eV": {"r²SCAN+rVV10": [-4.75, -4.34], "HSE06+rVV10": [-4.99, -4.22]}, "energy_of_bending_the_sheet_alone_eV": 5.87}, "path": {"about": "From above to below, in r²SCAN+rVV10, without the finer mesh. Energies count from the landing from above, and the images' include the smearing's entropy.", "steps": [{"minimum_eV": 0.0, "height_A": 3.56, "nearest_neighbours_A": {"Se": [2.74, 2.74, 2.74]}}, {"hop": "a copy of another by symmetry", "top_eV": 3.48, "images_height_A": [3.56, 3.69, 2.82, 1.87, 1.5, 1.35, 0.81, 0.39, 0.0], "images_eV": [0.0, 0.23, 2.61, 1.35, 1.53, 3.04, 3.48, 2.91, 2.63], "images_cell_moment_muB": [1.0, 1.0, 1.0, 1.0, 1.0, 1.0, 1.0, 1.0, 1.0], "its_dips_relaxed": [{"minimum_eV": 0.6, "height_A": 2.01, "nearest_neighbours_A": {"Se": [2.17], "W": [2.74, 2.74, 2.75]}}]}, {"minimum_eV": 2.63, "height_A": -0.0, "nearest_neighbours_A": {"Se": [2.37, 2.37], "W": [2.4, 2.59, 2.96]}}, {"hop": "climbed", "top_eV": 3.48, "images_height_A": [-0.0, -0.39, -0.81, -1.35, -1.5, -1.87, -2.82, -3.69, -3.56], "images_eV": [2.63, 2.91, 3.48, 3.04, 1.53, 1.35, 2.61, 0.23, 0.0], "images_cell_moment_muB": [1.0, 1.0, 1.0, 1.0, 1.0, 1.0, 1.0, 1.0, 1.0], "its_dips_relaxed": [{"minimum_eV": 0.6, "height_A": -2.01, "nearest_neighbours_A": {"Se": [2.17], "W": [2.74, 2.74, 2.75]}}]}, {"minimum_eV": 0.0, "height_A": -3.56, "nearest_neighbours_A": {"Se": [2.74, 2.74, 2.74]}}], "higher_paths_tops_eV": [3.73]}, "structures": {"about": "Cartesian positions in Å, from r²SCAN+rVV10, of the guest and of 24 of the sheet's atoms about its way.", "cell": [[14.846, 8.572, 0.0], [-14.846, 8.572, 0.0], [0.0, 0.0, 17.0]], "empty": ["W 3.30 1.90 0.00", "Se -3.30 3.81 1.67", "Se -3.30 3.81 -1.67", "W 0.00 1.90 0.00", "Se 1.65 0.95 1.67", "Se 1.65 0.95 -1.67", "W -1.65 4.76 0.00", "Se 0.00 3.81 1.67", "Se 0.00 3.81 -1.67", "W 1.65 4.76 0.00", "Se 3.30 3.81 1.67", "Se 3.30 3.81 -1.67", "W -1.65 -0.95 0.00", "Se 0.00 -1.90 1.67", "Se 0.00 -1.90 -1.67", "W 1.65 -0.95 0.00", "Se 3.30 -1.90 1.67", "Se -3.30 -1.90 1.67", "Se -3.30 -1.90 -1.67", "Se -4.95 0.95 1.67", "Se -4.95 0.95 -1.67", "W -3.30 1.90 0.00", "Se -1.65 0.95 1.67", "Se -1.65 0.95 -1.67"], "landing_from_above": ["Ga 0.00 1.91 3.59", "W 3.32 1.93 0.01", "Se -3.33 3.83 1.69", "Se -3.31 3.81 -1.67", "W 0.00 1.90 0.04", "Se 1.70 0.92 1.67", "Se 1.65 0.96 -1.62", "W -1.69 4.77 0.01", "Se 0.00 3.87 1.67", "Se 0.00 3.80 -1.62", "W 1.68 4.77 0.01", "Se 3.33 3.82 1.68", "Se 3.31 3.81 -1.67", "W -1.64 -0.98 0.01", "Se 0.00 -1.94 1.69", "Se 0.00 -1.91 -1.67", "W 1.64 -0.98 0.01", "Se 3.31 -1.92 1.66", "Se -3.31 -1.92 1.66", "Se -3.29 -1.90 -1.66", "Se -4.97 0.95 1.66", "Se -4.94 0.96 -1.66", "W -3.32 1.93 0.01", "Se -1.70 0.92 1.67", "Se -1.64 0.95 -1.62"], "deepest_minimum": ["Ga 0.00 1.23 3.85", "W 3.32 1.91 0.00", "Se -3.30 3.81 1.67", "Se -3.30 3.81 -1.66", "W 0.00 1.93 0.01", "Se 1.66 0.94 1.67", "Se 1.65 0.95 -1.65", "W -1.64 4.76 0.00", "Se 0.00 3.82 1.69", "Se 0.00 3.81 -1.67", "W 1.64 4.76 0.00", "Se 3.30 3.81 1.67", "Se 3.30 3.81 -1.66", "W -1.61 -0.98 0.00", "Se 0.00 -1.91 1.70", "Se 0.00 -1.91 -1.69", "W 1.61 -0.98 0.00", "Se 3.29 -1.91 1.66", "Se -3.29 -1.91 1.66", "Se -3.29 -1.90 -1.66", "Se -4.96 0.96 1.67", "Se -4.95 0.96 -1.67", "W -3.32 1.91 0.00", "Se -1.66 0.94 1.67", "Se -1.65 0.95 -1.65"], "top_of_the_path": ["Ga -1.03 2.32 0.95", "W 3.55 1.64 -0.10", "Se -3.41 3.88 1.82", "Se -3.32 3.76 -1.51", "W 1.11 2.49 -0.21", "Se 1.73 0.85 1.58", "Se 1.83 0.78 -1.85", "W -1.75 4.90 0.11", "Se 0.08 4.22 1.85", "Se -0.13 4.06 -1.72", "W 1.59 5.06 -0.08", "Se 3.20 3.70 1.47", "Se 3.21 3.74 -1.70", "W -1.69 -1.06 0.16", "Se 0.06 -1.97 1.70", "Se -0.07 -1.90 -1.62", "W 1.70 -1.08 -0.04", "Se 3.36 -1.96 1.63", "Se -3.41 -2.02 1.74", "Se -3.31 -1.88 -1.60", "Se -5.13 0.89 1.78", "Se -4.92 0.94 -1.60", "W -3.45 1.87 0.22", "Se -1.98 0.63 2.14", "Se -1.45 1.01 -1.22"]}, "run_times": ["relaxation with r²SCAN+rVV10 in our DFT code (3 atoms): 8 s on 8 vCPUs (AMD EPYC).", "starting structures, relaxed by the learned potential PET-MAD-S 1.6 (81 atoms): 38 s on 4 vCPUs (AMD EPYC).", "r²SCAN+rVV10 relaxations in our DFT code, with searches for lower electronic states, 15 runs (81 to 82 atoms): 138 to 1,104 s each on 16 vCPUs (AMD EPYC, Intel Xeon, Intel Xeon 6975P-C).", "a search for resting places and paths, by the learned potential PET-MAD-S 1.6 (82 atoms): 1,570 s on 8 vCPUs (AMD EPYC).", "r²SCAN+rVV10 climbing elastic band in our DFT code, with a search for lower electronic states at its top, 7 runs (82 atoms): 2,234 to 4,440 s each on 16 vCPUs (AMD EPYC, Intel Xeon).", "single points in our DFT code, with searches for lower electronic states, by r²SCAN+rVV10, rev-vdW-DF2, RPBE, 5 runs (1 to 82 atoms): 396 to 1,220 s each on 16 vCPUs (AMD EPYC, AMD EPYC 9755).", "HSE06+rVV10 single point in our DFT code, started from r²SCAN+rVV10's, with searches for lower electronic states, 3 runs (1 to 82 atoms): 32 to 46 s each on one H200.", "HSE06+rVV10 single point in our DFT code, started from r²SCAN+rVV10's, with searches for lower electronic states, 2 runs (81 to 82 atoms): 42 to 47 s each on one H100.", "single points in our DFT code, with searches for lower electronic states, by r²SCAN+rVV10 (81 atoms): 475 s on 16 vCPUs (AMD EPYC).", "r²SCAN+rVV10 relaxation of the solid metal in our DFT code (4 atoms): 25 s on 8 vCPUs (AMD EPYC)."]}